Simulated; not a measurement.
{"formula": "K3Sr2IrO6", "space_group": "C2/m", "property": "Bader charges", "method": {"name": "r²SCAN, with Bader's analysis of the density", "program": "our DFT code", "known_error": "In our tests on over 100 crystals, our DFT code's and VASP's mean charges of an element differed by 0.01 e in the median, and by about 0.3 e at most, in perchlorates, where our DFT code's match a calculation with all the electrons."}, "notes": ["Sites are numbered by element in the order of the structure's list, and are given only where an element's atoms differ by 0.05 e or more.", "A Bader charge is not an oxidation state: in a salt it's usually smaller, and in an alloy it also counts how the atoms share the space.", "Our own script averages the atoms' charges, and gives any maximum of the density on a bond between two like atoms of a non-metal or metalloid to those atoms.", "The values leave out spin–orbit coupling.", "The remaining notes are on the crystal's structure and ground state.", "The ground state's two gaps alone don't show whether spin–orbit coupling has inverted the bands.", "With spin–orbit coupling a gap in r²SCAN is usually too narrow, unless the bands are inverted, so it needn't be nearer the real one than the gap without.", "The magnetic orders were compared without spin–orbit coupling, which is strong on Ir, and can change which is lowest.", "r²SCAN can choose the wrong magnetic order, or give one to a crystal that really has none."], "caution": "The crystal's structure or ground state is in some doubt; see the notes after the results.", "structure": {"cell": {"a": 6.054, "b": 10.487, "c": 6.413, "beta": 108.29}, "sites": [["K", "2a", 0, 0, 0], ["K", "4g", 0, 0.3352, 0], ["Sr", "4h", 0, 0.1688, 0.5], ["Ir", "2d", 0, 0.5, 0.5], ["O", "4i", 0.2948, 0, 0.6834], ["O", "8j", 0.2055, 0.3597, 0.693]], "relaxed_in": "r²SCAN", "starting_structure": "a calculated one, made by putting other elements into a structure from the Materials Project or the Crystallography Open Database and relaxing it with the learned potential PET-OMat"}, "values": {"mean_charges_e": {"K": 0.81, "Sr": 1.56, "Ir": 1.92, "O": -1.25}, "charges_of_unlike_sites_e": {"O1": -1.21, "O2": -1.27}, "mean_basin_volumes_Å3": {"K": 19.0, "Sr": 16.8, "Ir": 12.3, "O": 15.1}}, "ground_state": {"method": "r²SCAN", "program": "our DFT code", "energy_above_hull_meV_per_atom": 35, "magnetic_order": "antiferromagnetic"}, "notes_on_the_results": {"notes": ["The remaining notes are on the crystal's structure and ground state.", "Without a U, the gap in r²SCAN of a compound with moments on an open d shell can be several times too narrow.", "By the formula's charges, its Ir has four 5d electrons, and in an octahedron spin–orbit coupling usually leaves such an ion with no moment (J = 0). So the real crystal may well have no moments on Ir, and no order of them. In our tests K₂OsBr₆ and Ba₂YIrO₆ kept their moments even with the coupling, though both are really non-magnetic (Warzanowski et al., doi:10.1103/PhysRevB.108.125120, 2023; and Hammerath et al., arXiv:1707.06027, 2017)."]}, "run_times": {"this_property": ["Our DFT code, r²SCAN single point with Bader charges (24 atoms, 108 k-points, spin-polarised): 20 s on 16 vCPUs (AMD EPYC)."]}}